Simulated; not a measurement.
{"formula": "C7H4CuNS2", "space_group": "I-4", "property": "band gap", "method": {"name": "HSE06, without phonons or spin–orbit coupling, but for the values that name the coupling", "program": "dft", "known_error": ""}, "notes": ["Coordinates of k are in the reciprocal axes of the conventional cell."], "structure": {"cell": {"a": 10.546, "c": 13.413}, "sites": [["N", "8g", 0.0695, 0.1322, 0.3226], ["H", "8g", 0.0334, 0.3625, 0.979], ["H", "8g", 0.1166, 0.7006, 0.2733], ["H", "8g", 0.1258, 0.5908, 0.1086], ["H", "8g", 0.2006, 0.2022, 0.0072], ["Cu", "8g", 0.0362, 0.865, 0.4444], ["C", "8g", 0.0369, 0.3121, 0.0493], ["C", "8g", 0.0491, 0.7215, 0.2146], ["C", "8g", 0.0531, 0.6611, 0.1231], ["C", "8g", 0.0479, 0.1917, 0.2325], ["C", "8g", 0.0592, 0.8291, 0.6805], ["C", "8g", 0.1321, 0.2232, 0.065], ["C", "8g", 0.1373, 0.1636, 0.1576], ["S", "8g", 0.0342, 0.2247, 0.5827], ["S", "8g", 0.0575, 0.7519, 0.795]], "relaxed_in": "r²SCAN+rVV10", "starting_structure": "a measured one from the Crystallography Open Database"}, "values": {"band_gap_eV": 3.26, "gap_type": "indirect, but nearly direct", "valence_top_at": "Γ", "conduction_bottom_at": "zone-boundary point k = (0.5, 0.5, 0)", "least_direct_gap_eV": 3.28, "least_direct_gap_at": "zone-boundary point k = (0.5, 0.5, 0)", "band_gap_with_spin_orbit_eV": 3.25}, "ground_state": {"method": "r²SCAN+rVV10", "program": "dft", "energy_above_hull_meV_per_atom": 215, "band_gap_eV": 2.24, "magnetic_order": "none"}, "notes_on_the_results": {"notes": ["The gap with spin–orbit coupling is HSE06's, less the 0.01 eV that the coupling takes from the gap in r²SCAN on this structure.", "The remaining notes are on the crystal's structure and ground state.", "Its volume ends 6% smaller than in the measured structure from which it began. The calculation leaves out thermal and zero-point expansion."]}, "run_times": {"this_property": ["HSE06 single point with band energies (60 atoms, 16 k-points, bands at 3 k-points): 82 s on 32 vCPUs (Intel Xeon).", "r²SCAN single point (60 atoms, 16 k-points): 39 s on 4 vCPUs (Intel Xeon).", "r²SCAN single point (60 atoms, 4×4×4 k-mesh): 29 s on 16 vCPUs (Intel Xeon).", "r²SCAN single point with band energies, 2 runs (60 atoms, 16 k-points): 23 s (bands at 14 k-points) and 24 s (bands at 8 k-points) on 16 vCPUs (Intel Xeon).", "r²SCAN+SOC single point with band energies (60 atoms, 16 k-points, with a search for the band edges over many further k-points): 2.9 min on 16 vCPUs (Intel Xeon).", "Together these used 1.9 vCPU-hours.", "Of these, the runs added for a study of the band edges with spin–orbit coupling (methods run: r²SCAN, r²SCAN+SOC) used 70 vCPU-minutes.", "A calculation may also rest on runs that weren't added for it."]}}